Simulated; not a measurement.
{"formula": "La2NiN", "space_group": "Cmcm", "property": "optical response and colour of a metal", "method": {"name": "r²SCAN", "program": "dft", "known_error": "In our tests on 21 metals, its reflectance near 633 nm missed the measured one by 4 percentage points in the median, but by 19 to 28 in copper, TiN and AuAl₂, and in an earlier test by 38 in VN."}, "notes": ["The spectrum is that of independent particles, without local fields or spin–orbit coupling. The free electrons' damping isn't calculated, but taken as 0.1 eV. The transitions between bands are smeared by 0.1 eV, and their lifetimes, which would smooth peaks and dips, are left out.", "A reflectance is a flat surface's at normal incidence, and the colour is that of its mirror reflection in daylight. They and ε are means over polarisations. The film is free-standing and has that mean ε, and the sunlight is AM1.5G. The sphere is far smaller than the wavelength, and a value for a range is a mean over photon energy.", "r²SCAN misplaces the f levels of La, so the transitions from or to them are unreliable.", "The lowest plasmon is taken as the first energy at which ε₁ rises through zero with an ε₂ under 2, or under 5 if that zero is sharp. The strongest peak of energy loss can lie far higher. Over 8 eV ε₁ often grazes zero, so the plasmon can be many eV wide, and another zero could have counted. Its energy hasn't been tested against measurement."], "structure": {"cell": {"a": 3.823, "b": 22.382, "c": 3.826}, "sites": [["La", "4c", 0, 0.078, 0.25], ["La", "4c", 0, 0.3041, 0.25], ["Ni", "4c", 0, 0.4665, 0.25], ["N", "4c", 0, 0.1939, 0.25]], "relaxed_in": "r²SCAN", "starting_structure": "a calculated one from the Alexandria database"}, "values": {"unscreened_plasma_energy_of_free_electrons_eV": 3.42, "least_unscreened_plasma_energy_over_polarisations_eV": 1.62, "polarisation_of_plasmon_and_onset": "along c", "lowest_plasmon_eV": 10.94, "interband_onset_eV": null, "reflectance_percent": {"450 nm": 44, "550 nm": 48, "633 nm": 48, "650 nm": 48}, "permittivity_at_633_nm": {"ε1": 2.2, "ε2": 15}, "interband_ε2": {"0.5 eV": 35, "0.75 eV": 25, "1 eV": 20, "1.25 eV": 16, "1.5 eV": 16, "2 eV": 15, "3 eV": 9.5, "5 eV": 6.6}, "colour_CIELAB": {"L*": 74, "a*": -1, "b*": 4, "C*": 4}, "sunlight_absorbed_by_an_opaque_piece_percent": 49, "daylight_through_a_10_nm_film_percent": 32, "width_of_hyperbolic_range_eV": 0.0, "absorption_of_a_small_sphere_in_water_um2_per_um3": {"400 to 700 nm": 20, "700 to 1350 nm": 7.3}, "mean_interband_ε2_from_800_to_2500_nm": 21}, "ground_state": {"method": "r²SCAN", "program": "dft", "energy_above_hull_meV_per_atom": 9, "magnetic_order": "none"}, "notes_on_the_results": {"notes": ["The free electrons' plasma energy is 3.42 eV (3.6 along a, 1.6 along b and 4.4 along c). The plasmon is given for light polarised along c, where the crystal conducts best. That polarisation's ε₁ first rises through zero at 3.65 eV, but with an ε₂ of 6.2 that is too damped to count as a plasmon. The lowest zero that is sharp, or has little loss, is the plasmon at 10.94 eV.", "For light polarised along c, the ε₂ of the transitions between bands is already over 1 at 0.3 eV, the lowest energy that is looked at, so no onset is given. A clear window, in which it stays under 1 just above the plasmon, is looked for only where the plasmon lies under 5 eV.", "At 633 nm, by axis, ε is 1.3 + 16i along a, 7.0 + 16i along b and −1.6 + 12i along c. Depending on the polarisation, it reflects 49% along a, 45% along b and 49% along c, a contrast of 4 points.", "The absorption of a small sphere of it in water has no strong, clear peak between 0.5 and 5 eV, but rises to 61 μm² per μm³ by 5 eV. The sphere's plasmon needs ε₁ near −3.5 and a small ε₂.", "From 0.3 eV, the lowest energy that is looked at, to 3.65 eV, ε₁ is negative for one polarisation and positive for another, and that is the widest of several such stretches. But to count as hyperbolic it has to be larger in size than ε₂ in both, and no such range is 0.05 eV wide. Within that stretch it comes nearest at 0.48 eV, where ε is −62 + 57i along a, 23 + 28i along b and −77 + 54i along c."]}, "run_times": {"this_property": ["r²SCAN single point with independent-particle optics (8 atoms, 495 k-points, 153 bands, k·p interpolation between the k-points): 1.9 min on 4 vCPUs (AMD EPYC)."]}}